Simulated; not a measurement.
{"formula": "ZnGa2TeS3", "space_group": "P1", "property": "effective masses", "method": {"name": "r²SCAN without spin–orbit coupling or phonons, as the bare bands' conductivity masses, averaged over each edge's carriers at 300 K", "program": "The DFT code and BoltzTraP2 26.3.1", "known_error": "In our tests against HSE06 with spin–orbit coupling, r²SCAN's mean masses were 8% off for the electrons of 12 semiconductors and 13% off for the holes of nine, which were mostly too light."}, "notes": ["A carrier's mass is the harmonic mean over directions.", "The distance to the next band is the least at one k-point, among the states within 0.1 eV of the edge.", "Spin–orbit coupling on its heavy atoms can change the masses markedly.", "The remaining notes are on the crystal's structure and ground state.", "The gap in r²SCAN is typically 20 to 30% too narrow, by our tests."], "values": {"electron_mass_mₑ": 0.24, "electron_masses_by_direction_mₑ": {"at 7° from [11−1]": 0.21, "at 4° from [1−10]": 0.24, "at 6° from [111]": 0.29}, "electron_density_of_states_mass_mₑ": 0.23, "effective_density_of_conduction_states_at_300_K_per_cm3": 2.9e+18, "conduction_bottom_at": "Γ", "distance_to_the_next_conduction_band_eV": 0.84, "hole_mass_mₑ": 0.75, "hole_masses_by_direction_mₑ": {"at 7° from [11−1]": 0.3, "at 19° from the normal to the ab plane": 1.7, "at 4° from [1−10]": 8.3}, "hole_density_of_states_mass_mₑ": 1.8, "effective_density_of_valence_states_at_300_K_per_cm3": 6.2e+19, "valence_top_at": "Γ", "distance_to_the_next_valence_band_eV": 0.28}, "structure": {"cell": {"a": 5.481, "b": 5.557, "c": 6.489, "alpha": 112.6, "beta": 112.85, "gamma": 92.03}, "sites": [["Zn", "1a", 0, 0, 0], ["Ga", "1a", 0.5234, 0.4839, 0.0059], ["Ga", "1a", 0.7853, 0.2654, 0.5238], ["Te", "1a", 0.3832, 0.8587, 0.2974], ["S", "1a", 0.1449, 0.1357, 0.7565], ["S", "1a", 0.6459, 0.6112, 0.7554], ["S", "1a", 0.8855, 0.3678, 0.2513]], "relaxed_in": "r²SCAN", "starting_structure": "a calculated one from the Open Quantum Materials Database"}, "ground_state": {"method": "r²SCAN", "program": "dft", "energy_above_hull_meV_per_atom": 31, "magnetic_order": "none"}, "run_times": {"this_property": ["r²SCAN single point with band energies, 5 runs (7 atoms, 64 k-points): from 9 s (bands at 273 k-points) to 17 s (bands at 320 k-points) on 16 vCPUs (AMD EPYC), summing to 59 s.", "BoltzTraP2, band interpolation and Boltzmann transport (7 atoms, 4 bands, 704 irreducible k-points): 13 s on 4 vCPUs (AMD EPYC).", "Together these used 17 vCPU-minutes."]}}